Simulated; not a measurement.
{"formula": "C7H2Br2FN", "space_group": "P2_1/c", "property": "band gap", "method": {"name": "HSE06, without phonons or spin–orbit coupling, but for the values that name the coupling", "program": "dft", "known_error": "In our tests on crystals of molecules or rare-gas atoms, HSE06's gap was 2 to 4.6 eV narrower than our G₀W₀'s and 3.8 narrower than one measured band gap, though 0.3 above one edge of absorption."}, "values": {"band_gap_eV": 4.16, "gap_type": "direct", "valence_top_at": "Γ", "conduction_bottom_at": "Γ", "least_direct_gap_eV": 4.16, "band_gap_with_spin_orbit_eV": 4.14}, "structure": {"cell": {"a": 3.919, "b": 17.609, "c": 10.813, "beta": 91.57}, "sites": [["C", "4e", 0.0765, 0.1935, 0.215], ["C", "4e", 0.0937, 0.0577, 0.2477], ["C", "4e", 0.0965, 0.5467, 0.3607], ["C", "4e", 0.1116, 0.684, 0.3942], ["C", "4e", 0.1837, 0.1312, 0.2875], ["C", "4e", 0.1925, 0.6103, 0.4285], ["C", "4e", 0.3817, 0.1426, 0.3974], ["H", "4e", 0.1725, 0.0094, 0.8912], ["H", "4e", 0.1964, 0.7321, 0.4496], ["N", "4e", 0.45, 0.6527, 0.0145], ["Br", "4e", 0.1953, 0.2081, 0.7669], ["Br", "4e", 0.2333, 0.5267, 0.8421], ["F", "4e", 0.3768, 0.5993, 0.5336]], "relaxed_in": "r²SCAN+rVV10", "starting_structure": "a measured one from the Crystallography Open Database"}, "ground_state": {"method": "r²SCAN+rVV10", "program": "dft", "energy_above_hull_meV_per_atom": 340, "band_gap_eV": 3.4, "magnetic_order": "none"}, "notes_on_the_results": {"notes": ["The gap with spin–orbit coupling is HSE06's, less the 0.02 eV that the coupling takes from the gap in r²SCAN on this structure.", "The remaining notes are on the crystal's structure and ground state.", "Its volume ends 5% smaller than in the measured structure from which it began. The calculation leaves out thermal and zero-point expansion."]}, "run_times": {"this_property": ["HSE06 single point with band energies (52 atoms, 10 k-points, bands at 7 k-points): 49 s on 32 vCPUs (Intel Xeon).", "r²SCAN single point, 2 runs (52 atoms): 18 s (12 k-points) and 32 s (60 k-points) on 16 vCPUs (Intel Xeon).", "r²SCAN single point with band energies, 2 runs (52 atoms, 12 k-points): 18 s (bands at 5 k-points) and 25 s (bands at 39 k-points) on 16 vCPUs (Intel Xeon).", "r²SCAN+SOC single point with band energies (52 atoms, 12 k-points, with a search for the band edges over many further k-points): 68 s on 16 vCPUs (Intel Xeon).", "Together these used 69 vCPU-minutes.", "Of these, the runs added for a study of the band edges with spin–orbit coupling (methods run: r²SCAN, r²SCAN+SOC) used 43 vCPU-minutes.", "A calculation may also rest on runs that weren't added for it."]}}